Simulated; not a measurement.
{"formula": "Ba3Ag4Sn4", "space_group": "Immm", "property": "optical response and colour of a metal", "method": {"name": "r²SCAN", "program": "dft", "known_error": "In our tests on 21 metals, its reflectance near 633 nm missed the measured one by 4 percentage points in the median, but by 19 to 28 in copper, TiN and AuAl₂, and in an earlier test by 38 in VN."}, "notes": ["The spectrum is that of independent particles, without local fields or spin–orbit coupling. The free electrons' damping isn't calculated, but taken as 0.1 eV. The transitions between bands are smeared by 0.1 eV, and their lifetimes, which would smooth peaks and dips, are left out.", "A reflectance is a flat surface's at normal incidence, and the colour is that of its mirror reflection in daylight. They and ε are means over polarisations. The film is free-standing and has that mean ε, and the sunlight is AM1.5G. The sphere is far smaller than the wavelength, and a value for a range is a mean over photon energy. The dip is the lowest clear local minimum from 390 to 750 nm, and its place is only rough.", "r²SCAN puts the filled d bands of Ag too high, so any transitions from them begin too low, in a true metal by some tenths of an eV.", "The lowest plasmon is taken as the first energy at which ε₁ rises through zero with an ε₂ under 2, or under 5 if that zero is sharp. The strongest peak of energy loss can lie far higher. Over 8 eV ε₁ often grazes zero, so the plasmon can be many eV wide, and another zero could have counted. Its energy hasn't been tested against measurement."], "structure": {"cell": {"a": 4.872, "b": 4.876, "c": 27.849}, "sites": [["Ba", "2a", 0, 0, 0], ["Ba", "4j", 0.5, 0, 0.348], ["Ag", "4i", 0, 0, 0.2496], ["Ag", "4j", 0.5, 0, 0.0986], ["Sn", "4i", 0, 0, 0.4489], ["Sn", "4j", 0.5, 0, 0.1987]], "relaxed_in": "r²SCAN", "starting_structure": "a calculated one from the Alexandria database"}, "values": {"unscreened_plasma_energy_of_free_electrons_eV": 3.33, "least_unscreened_plasma_energy_over_polarisations_eV": 2.83, "polarisation_of_plasmon_and_onset": "along b", "lowest_plasmon_eV": 10.21, "interband_onset_eV": null, "reflectance_percent": {"450 nm": 41, "550 nm": 39, "633 nm": 48, "650 nm": 48}, "permittivity_at_633_nm": {"ε1": -1.3, "ε2": 11}, "dip_in_reflectance": {"wavelength_nm": 500, "reflectance_percent": 38}, "interband_ε2": {"0.5 eV": 40, "0.75 eV": 21, "1 eV": 19, "1.25 eV": 17, "1.5 eV": 14, "2 eV": 10, "3 eV": 9.1, "5 eV": 5.9}, "plasmonic_quality_−ε1/ε2_at_633_nm": 0.12, "colour_CIELAB": {"L*": 70, "a*": 7, "b*": 1, "C*": 7}, "sunlight_absorbed_by_an_opaque_piece_percent": 51, "daylight_through_a_10_nm_film_percent": 44, "width_of_hyperbolic_range_eV": 0.0, "absorption_of_a_small_sphere_in_water_um2_per_um3": {"400 to 700 nm": 22, "700 to 1350 nm": 8.7}, "mean_interband_ε2_from_800_to_2500_nm": 21}, "ground_state": {"method": "r²SCAN", "program": "dft", "energy_above_hull_meV_per_atom": 22, "magnetic_order": "none"}, "notes_on_the_results": {"notes": ["The free electrons' plasma energy is 3.33 eV (3.4 along a, 3.7 along b and 2.8 along c). The plasmon is given for light polarised along b, where the crystal conducts best. That polarisation's ε₁ first rises through zero at 1.20 eV, but with an ε₂ of 14 that is too damped to count as a plasmon. The lowest zero that is sharp, or has little loss, is the plasmon at 10.21 eV.", "For light polarised along b, the ε₂ of the transitions between bands is already over 1 at 0.3 eV, the lowest energy that is looked at, so no onset is given. A clear window, in which it stays under 1 just above the plasmon, is looked for only where the plasmon lies under 5 eV.", "At 633 nm, by axis, ε is 4.3 + 9.2i along a, −1.4 + 12i along b and −6.9 + 11i along c. Depending on the polarisation, it reflects 35% along a, 48% along b and 60% along c, a contrast of 25 points.", "The absorption of a small sphere of it in water has no strong, clear peak between 0.5 and 5 eV, but rises to 81 μm² per μm³ by 5 eV. The sphere's plasmon needs ε₁ near −3.5 and a small ε₂.", "From 1.10 eV to 3.16 eV, ε₁ is negative for one polarisation and positive for another, and that is the widest of several such stretches. But to count as hyperbolic it has to be larger in size than ε₂ in both, and no such range is 0.05 eV wide. Within that stretch it comes nearest at 1.52 eV, where ε is 4.7 + 7.9i along a, 0.98 + 17i along b and −10 + 17i along c."]}, "run_times": {"this_property": ["r²SCAN single point with independent-particle optics (11 atoms, 200 k-points, 188 bands, k·p interpolation between the k-points): 3.0 min on 4 vCPUs (AMD EPYC)."]}}